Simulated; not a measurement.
{"formula": "Gd2V2O7", "space_group": "Fd-3m", "property": "electronic permittivity and Born charges", "method": {"name": "HSE06 perturbation theory, with the ions held, on the structure from r²SCAN+U (U = 1 eV on V), in its magnetic order and averaged over that order's domains", "program": "dft", "known_error": "In our tests of HSE06 on 15 magnetic insulators, beside four in which it gave no value or didn't finish, the electronic permittivity was typically 6% from the measured one, and no crystal's mean error was much over 10%, except in two compounds of Eu, whose values were 20 and 51% too high."}, "notes": ["The indices and the reflectance, at normal incidence, hold well below the gap and above the vibrations, and the polarisability is by Clausius and Mossotti's relation.", "Tensors have x along a and y in the plane of a and b, and a Born tensor is that of the atom at its site's listed position, with a row for each direction of the field. An element's sites are numbered in the structure's order.", "The remaining notes are on the crystal's structure and ground state.", "In our tests on oxides, the gap in r²SCAN with a U missed measured ones by 0.5 eV on average, and was about as often too wide as too narrow.", "r²SCAN+U can choose the wrong magnetic order, or give one to a crystal that really has none."], "caution": "Some of these results are doubtful; see the notes after them.", "structure": {"origin_choice": 2, "cell": {"a": 10.087}, "sites": [["Gd", "16c", 0, 0, 0], ["V", "16d", 0.5, 0.5, 0.5], ["O", "8a", 0.125, 0.125, 0.125], ["O", "48f", 0.4221, 0.125, 0.125]], "relaxed_in": "r²SCAN+U (U = 1 eV on V)", "starting_structure": "a calculated one from the Alexandria database"}, "values": {"electronic_permittivity": 5.63, "refractive_index": 2.37, "principal_refractive_indices": [2.373, 2.373, 2.373], "birefringence": 0.0, "reflectance_below_the_gap": 0.166, "electronic_polarisability_Å3_per_formula_unit": 18.6, "electronic_permittivity_tensor": [[5.63, 0, 0], [0, 5.63, 0], [0, 0, 5.63]], "born_charges_e": [{"site": "Gd", "mean": 4.01, "tensor": [[4.01, 0.11, 0.11], [0.11, 4.01, 0.11], [0.11, 0.11, 4.01]]}, {"site": "V", "mean": 6.4, "tensor": [[6.4, -0.08, -0.08], [-0.08, 6.4, -0.08], [-0.08, -0.08, 6.4]]}, {"site": "O1", "mean": -2.75}, {"site": "O2", "mean": -3.01, "tensor": [[-2.21, 0, 0], [0, -3.41, -1.48], [0, -1.48, -3.41]]}]}, "ground_state": {"method": "r²SCAN+U", "program": "dft", "energy_above_hull_meV_per_atom": 61, "magnetic_order": "ferrimagnetic", "kind_of_order_is_decided_in_this_method": false}, "notes_on_the_results": {"notes": ["Where the gap without exact exchange is narrow or closed, as it is here, HSE06's electronic permittivity can be far off.", "The structure's stability wasn't tested in HSE06. In r²SCAN+U a vibration at Γ is imaginary, at 252i cm⁻¹.", "The remaining notes are on the crystal's structure and ground state.", "Learned potentials relaxed some other structures of this formula and put them higher, and DFT didn't calculate them, so one may still be lower.", "The magnetic order is undecided, since the lowest states are too close to rank with confidence."]}, "run_times": {"this_property": ["HSE06 single point (22 atoms, 3×3×3 k-mesh, spin-polarised): 4.5 min on 16 vCPUs (Intel Xeon).", "HSE06 DFPT permittivity and Born charges with their ground state (22 atoms, 3×3×3 k-mesh, further k-points of its own for the field's response, spin-polarised): 9.1 min on 32 vCPUs (AMD EPYC).", "Together these used 6.1 vCPU-hours."]}}